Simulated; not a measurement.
{"formula": "Hf2CP", "space_group": "R-3m", "property": "plasma frequency and Fermi velocity", "method": {"name": "r²SCAN", "program": "The DFT code and BoltzTraP2 26.3.1", "known_error": "In our tests on 28 metals, its plasma frequencies missed the measured ones by 13% in the median and were mostly too high, most of all in the magnets Fe and FeSn, at 1.7 and 2.6 times the measured."}, "notes": ["BoltzTraP2 interpolated the bands from 396 irreducible k-points. The sums over the Fermi surface are at 300 K, without spin–orbit coupling. The plasma frequency is Drude's, unscreened. All electrons are taken to have one mean free path λ, which isn't calculated. Correlations that make electrons heavier are left out."], "values": {"plasma_frequency_eV": 5.33, "rms_fermi_velocity_1e5_m_per_s": 7.54, "resistivity_times_mean_free_path_1e-16_ohm_m2": 13.3, "lowest_plasma_frequency_eV": 3.73, "highest_plasma_frequency_eV": 5.98, "resistivity_times_mean_free_path_along_best_axis_1e-16_ohm_m2": 10.6, "resistivity_times_mean_free_path_along_worst_axis_1e-16_ohm_m2": 26.7}, "structure": {"cell": {"a": 3.439, "c": 17.682}, "sites": [["Hf", "6c", 0, 0, 0.2627], ["C", "3a", 0, 0, 0], ["P", "3b", 0, 0, 0.5]], "relaxed_in": "r²SCAN", "starting_structure": "a calculated one from the Alexandria database"}, "ground_state": {"method": "r²SCAN", "program": "dft", "energy_above_hull_meV_per_atom": 62, "magnetic_order": "none"}, "notes_on_the_results": {"notes": ["The plasma frequency is 5.98 eV in the ab plane and 3.73 along c, with a root mean square of 5.33. On their own k-mesh, these sums have 0.29 states per eV and atom at the Fermi level.", "The resistivity times λ is 10.6 × 10⁻¹⁶ Ω m² in the ab plane and 26.7 along c, with a harmonic mean of 13.3.", "The remaining notes are on the crystal's structure and ground state.", "Another structure of this formula, one from Alexandria in space group P6_3/mmc, lies 37 meV per atom below the crystal."]}, "run_times": {"this_property": ["r²SCAN single point with band energies, 3 runs (4 atoms, 864 k-points): from 9 s (bands at 132 k-points) to 14 s (bands at 320 k-points) on 4 vCPUs (Intel Xeon), summing to 34 s.", "BoltzTraP2, band interpolation and Boltzmann transport, 2 runs (4 atoms, 5 bands): 12 s (132 irreducible k-points) and 13 s (396 irreducible k-points) on 4 vCPUs (Intel Xeon).", "Together these used 3.9 vCPU-minutes."]}}